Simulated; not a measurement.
{"formula": "CdSe", "space_group": "F-43m", "property": "the elastic constants, and the bulk, shear and Young's moduli", "method": {"name": "small strains, starting from the crystal as relaxed in BLYP", "program": "our DFT code", "run_in": "BLYP", "as_run": ["Our DFT code strained the relaxed crystal, in BLYP."], "in_general": "The cell is strained slightly along each independent direction, its atoms are relaxed, and the elastic constants are read from the stresses, in the ground state's own method and magnetic order. The moduli are Hill's means for a dense polycrystal at 0 K. They say how a perfect crystal gives at first, and nothing of when it yields or breaks. Our DFT code, VASP or ABINIT gives the forces and stresses, and our own scripts fit the constants to them. Outside our DFT code they also relax the atoms, and they correct VASP's stress for its cutoff."}, "notes": ["Our DFT code strained the relaxed crystal, in BLYP."], "values": {"bulk_modulus_in_GPa": 38, "shear_modulus_in_GPa": 15, "Young's_modulus_in_GPa": 40}, "structure": {"cell": {"a": 6.318}, "sites": [["Cd", "4a", 0, 0, 0], ["Se", "4c", 0.25, 0.25, 0.25]], "relaxed_in": "BLYP", "starting_structure": "a calculated one from the Materials Project"}, "notes_on_the_results": {"notes": ["Elastic constants in GPa (atoms relaxed under strains of about 1%): C₁₁ = 50.5, C₁₂ = 32.1, C₄₄ = 21.3.", "A polycrystal, by Hill's mean: bulk modulus 38.3 GPa, shear modulus 15.2 GPa, Young's modulus 40.2 GPa, Poisson's ratio 0.32."]}, "run_times": {"this_calculation": ["Our DFT code, BLYP relaxation in a fixed cell for the elastic constants, 2 runs (2 atoms, 18×18×18 k-mesh, 3 steps): 13 to 17 s each on 16 vCPUs (AMD EPYC)."]}}